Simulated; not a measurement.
{"formula": "Ta2NiS5", "space_group": "Cmcm", "property": "relaxed structure and ground state", "method": {"name": "LAK", "program": "VASP 6.6.1", "in_general": "The crystal is relaxed with density functional theory in VASP, a plane-wave PAW code, using LAK, a meta-GGA functional, with spin. DFT starts from a learned potential's guess (PET-MAD or PET-OMat) where that lies near the starting structure, and from the starting structure too where the guess goes far. A few collinear magnetic orders are tried wherever a moment survives, and the relaxation keeps the starting symmetry unless such an order lowers it. All this is at 0 K, for perfectly ordered crystals, without zero-point energy, spin–orbit coupling, a Hubbard U or long-range dispersion forces. VASP gives the energies, forces and stresses, and our own optimiser moves the atoms and the cell, with the stress corrected for the finite cutoff."}, "structure": {"cell": {"a": 3.477, "b": 12.62, "c": 15.332}, "sites": [["Ni", "4c", 0, 0.1976, 0.25], ["Ta", "8f", 0, 0.2787, 0.6096], ["S", "4c", 0, 0.8137, 0.25], ["S", "8f", 0, 0.0895, 0.1346], ["S", "8f", 0, 0.3458, 0.0503]], "relaxed_in": "LAK", "starting_structure": "a calculated one from the Materials Project", "before_relaxation": {"space_group": "Cmcm", "cell": {"a": 3.43, "b": 12.67, "c": 15.162}, "sites": [["Ni", "4c", 0, 0.1992, 0.25], ["Ta", "8f", 0, 0.2782, 0.609], ["S", "4c", 0, 0.8138, 0.25], ["S", "8f", 0, 0.0904, 0.1361], ["S", "8f", 0, 0.3467, 0.0501]]}}, "values": {"volume_Å3_per_atom": 21.02, "density_g_per_cm3": 5.74, "formation_energy_eV_per_atom": -1.047, "band_gap_eV": 0.24, "least_direct_gap_eV": 0.24, "magnetic_order": "none"}, "notes_on_the_results": {"notes": ["Relaxed Ta₂NiS₅: space group Cmcm, 16 atoms in the primitive cell, 21.02 Å³ per atom, 5.74 g/cm³", "Neighbours: Ni has 4 S (2 at 2.23 and 2 at 2.27 Å) and 4 Ta at 2.78 Å [NiS₄ tetrahedron, angles 100 to 113°]. Ta has 6 S at 2.44 to 2.59 Å and 2 Ni at 2.78 Å [TaS₆ octahedron, angles 82 to 101°]. S1 has 2 Ni at 2.27 Å and 2 Ta at 2.45 Å. S2 has 1 Ni at 2.23 Å and 2 Ta at 2.44 Å. S3 has 3 Ta (2 at 2.51 and 1 at 2.59 Å). The shortest Ni–Ni distance is 3.48 Å and Ta–Ta 3.48 Å.", "The strongest bonds, judged by their lengths, form layers, and the shortest contact between those is S–S at 3.76 Å.", "Formation energy: −1.047 eV per atom, from ferromagnetic fcc Ni (space group Fm-3m), bcc Ta (space group Im-3m) and orthorhombic S₈ (space group Fddd).", "Magnetism: no moments. No lower state came from starting with parallel spins. The first, coarse run had moments, which died in the relaxation.", "Band gap (LAK): 0.24 eV, direct, at Γ."]}, "run_times": {"this_calculation": ["VASP, LAK single point, 3 runs (16 atoms, light settings): from 7.4 min (24 k-points, spin-polarised) to 15 min (40 k-points, spin-polarised) on 4 vCPUs, summing to 32 min.", "VASP, LAK single point (16 atoms, 96 k-points): 15 min on 16 vCPUs (AMD EPYC).", "The learned potential PET-OMat, finite-difference Hessian to precondition DFT's relaxation, 3 runs (16 atoms): 9 to 14 s each on 4 vCPUs, summing to 33 s.", "VASP, LAK relaxation, 2 runs (16 atoms, 54 k-points): 15 min (3 steps) and 1.7 h (spin-polarised, 19 steps) on 16 vCPUs (AMD EPYC).", "VASP, LAK relaxation, with its SCF unconverged, 2 runs (16 atoms, 54 k-points, spin-polarised): 9.8 to 22 min each on 16 vCPUs (AMD EPYC).", "VASP, check of an input that wasn't run, unfinished: 2 s on 16 vCPUs (Intel Xeon).", "VASP, LAK single point with band energies (16 atoms, 54 k-points, bands at 142 k-points): 25 min on 16 vCPUs (AMD EPYC).", "Together these used 53 vCPU-hours."]}}